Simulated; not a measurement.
{"formula": "TlHgUCl6", "space_group": "P-31c", "property": "effective masses", "method": {"name": "r²SCAN+rVV10 without spin–orbit coupling or phonons, as the bare bands' conductivity masses, averaged over each edge's carriers at 300 K", "program": "The DFT code and BoltzTraP2 26.3.1"}, "notes": ["A carrier's mass is the harmonic mean over directions.", "The distance to the next band is the least at one k-point, among the states within 0.1 eV of the edge.", "The masses are averaged over magnetic domains.", "The moments are held in their order, which a real crystal may have lost at 300 K. Another order, even of nearly the same energy, can halve or double a heavy mass.", "In reality an actinide's 5f bands are much changed by spin–orbit coupling and by correlation, which are left out, so the figures for any edge that is made of them are only a rough guide.", "The remaining notes are on the crystal's structure and ground state.", "A partly filled 5f shell has several states in r²SCAN, and a calculation can end in one that is up to 0.1 eV per atom above the lowest, with another gap and another ranking of the magnetic orders. In our tests against measurement, r²SCAN bound uranium's fluorides and chlorides too strongly, by 0.06 to 0.24 eV per atom, and most at its highest valences.", "The ground state's moments on uranium are the spins alone, without the orbital moments that spin–orbit coupling brings. The real moments on uranium, and their order, may be quite different, or they may vanish.", "r²SCAN puts the filled 5f levels of uranium too high and the empty ones too low, so the real gap may be much wider than r²SCAN's, as it was by 1.5 to 2 eV in our tests of three dioxides.", "With spin–orbit coupling a gap in r²SCAN+rVV10 is usually too narrow, so it needn't be nearer the real one than the gap without.", "r²SCAN+rVV10 can choose the wrong magnetic order, or give one to a crystal that really has none."], "caution": "Some of these results are doubtful; see the notes after them.", "values": {"electron_mass_mₑ": 38, "electron_masses_by_direction_mₑ": {"in the ab plane": 40, "along c": 34}, "electron_density_of_states_mass_mₑ": 17, "effective_density_of_conduction_states_at_300_K_per_cm3": 1.8e+21, "distance_to_the_next_conduction_band_of_its_spin_eV": 0.0, "hole_mass_mₑ": 4.4, "hole_masses_by_direction_mₑ": {"in the ab plane": 11, "along c": 2.0}, "hole_density_of_states_mass_mₑ": 4.1, "effective_density_of_valence_states_at_300_K_per_cm3": 2.1e+20, "distance_to_the_next_valence_band_of_its_spin_eV": 0.0}, "structure": {"cell": {"a": 7.901, "c": 11.397}, "sites": [["Tl", "2c", "1/3", "2/3", 0.25], ["Hg", "2b", 0, 0, 0], ["U", "2d", "2/3", "1/3", 0.25], ["Cl", "12i", 0.0646, 0.4066, 0.6236]], "relaxed_in": "r²SCAN+rVV10", "starting_structure": "a calculated one from the Alexandria database"}, "ground_state": {"method": "r²SCAN+rVV10", "program": "dft", "energy_above_hull_meV_per_atom": 122, "magnetic_order": "antiferromagnetic"}, "notes_on_the_results": {"notes": ["The magnetic cell is twice as large as the crystal's primitive cell. That folds the bands, so the next band can be the same one, brought from another wavevector.", "A check of the slopes at some points suggests that the interpolation makes the electrons about 8% too heavy.", "The remaining notes are on the crystal's structure and ground state.", "The crystal's relaxation moved far from the starting structure.", "The crystal's strongest bonds, judged by their lengths, formed layers before its relaxation, and now form a three-dimensional network.", "The spins lie 7.3 Å or more apart and hardly couple, so they would be paramagnetic at all but the lowest temperatures.", "The ground state's band edges weren't searched for again with spin–orbit coupling, so its gap with that may be too wide."], "on_the_method": {"known_error": "We have no test on magnets or on bands as narrow as its electrons' and holes', whose masses depend strongly on the functional, and whose real carriers often hop as small polarons."}}, "run_times": {"this_property": ["r²SCAN+rVV10 single point with band energies, 7 runs (36 atoms, 48 k-points, spin-polarised): from 44 s (bands at 20 k-points) to 5.2 min (bands at 160 k-points) on 16 vCPUs, summing to 22 min.", "BoltzTraP2, band interpolation and Boltzmann transport (36 atoms, 44 bands, 204 irreducible k-points): 8 s on 4 vCPUs (AMD EPYC).", "Together these used 5.9 vCPU-hours."]}}